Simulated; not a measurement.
{"formula": "AgCu2TaS4", "space_group": "P-42m", "property": "electric field gradients and quadrupole couplings", "method": {"name": "r²SCAN", "program": "dft", "known_error": "In our tests on 74 crystals, 83 quadrupole couplings of various elements lay typically 10% from the measured ones, and within 25% four times in five, though small ones can be far off."}, "notes": ["The gradients are for atoms at rest. Vzz is the tensor's principal value of largest size. A coupling is the size of eQVzz/h, for the isotope's tabulated quadrupole moment Q (Stone, IAEA, INDC(NDS)-0833, 2021).", "Spin–orbit coupling is left out, which can move the gradients at and beside Ta. In our tests it moved some heavy elements' by next to nothing, and Bi's in Bi₂Se₃ by over half.", "The remaining notes are on the crystal's structure and ground state.", "r²SCAN puts Cu's and Ag's filled d levels too high, so such a compound's gap is typically 0.6 to 1.1 eV too narrow, and can close."], "values": {"sites": {"Ag": {"Vzz_1e21_V_per_m2": -5.11, "asymmetry": 0.0}, "Cu": {"Vzz_1e21_V_per_m2": -1.33, "asymmetry": 0.43, "Vzz_axis": "at right angles to c", "isotope": "63Cu", "quadrupole_coupling_size_MHz": 7.07, "highest_NQR_line_MHz": 3.64}, "Ta": {"Vzz_1e21_V_per_m2": 12.5, "asymmetry": 0.0, "isotope": "181Ta", "quadrupole_coupling_size_MHz": 958, "highest_NQR_line_MHz": 205}, "S": {"Vzz_1e21_V_per_m2": -3.9, "asymmetry": 0.16, "isotope": "33S", "quadrupole_coupling_size_MHz": 6.55, "highest_NQR_line_MHz": 3.29}}}, "structure": {"cell": {"a": 5.536, "c": 5.982}, "sites": [["Ag", "1a", 0, 0, 0], ["Cu", "2f", 0.5, 0, 0.5], ["Ta", "1c", 0, 0, 0.5], ["S", "4n", 0.2467, 0.2467, 0.287]], "relaxed_in": "r²SCAN", "starting_structure": "a calculated one, made by putting other elements into a structure from the Materials Project or the Crystallography Open Database and relaxing it with the learned potential PET-OMat"}, "ground_state": {"method": "r²SCAN", "program": "dft", "energy_above_hull_meV_per_atom": 0, "magnetic_order": "none"}, "notes_on_the_results": {"notes": ["By Löwdin's projections, Cu's d orbitals hold 9.73 electrons, and dxy + dx²−y² − (dxz + dyz)/2 − dz² is +0.03, with z along the axis of Vzz. These counts move charge from anions to cations, so they compare only between sites with like neighbours, and to about 0.03 electron. A positive imbalance makes Vzz more positive, but uneven p orbitals, which aren't counted, often outweigh it."]}, "run_times": {"this_property": ["r²SCAN single point with electric field gradients (8 atoms, 200 k-points): 14 s on 4 vCPUs (AMD EPYC).", "r²SCAN single point (8 atoms, 200 k-points): 15 s on 4 vCPUs (AMD EPYC).", "Together these used 1.9 vCPU-minutes."]}}